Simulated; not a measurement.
{"formula": "HfTaFe4", "space_group": "F-43m", "property": "surface energy and work function", "of": {"face": "(1 1 0)", "terminations": ["half a plane of Fe, with HfTaFe2 at 1.23 Å beneath it as cut", "half a plane of Fe, with HfTaFe2 at 1.23 Å beneath it as cut"]}, "method": {"name": "r²SCAN on a slab", "program": "dft", "known_error": "In our r²SCAN tests on four faces of Fe and Ni, work functions were 0.25 to 1.0 eV too low, and Fe's mean surface energy matched measurement; other magnets' are untested."}, "notes": ["The slab was started in the crystal's magnetic order, and no other was tried at the face.", "The surface stress is rough: in our test on one face of a metal, it went from 0.8 to 1.9 N/m with the mesh and the thickness.", "The moments are sizes, for each element's outermost atoms, however deep those lie. Each is within a sphere whose radius is about 0.4 of its atom's shortest bond, so a change in that bond at the face changes the value by that alone.", "The cut leaves half of one plane on each side, and a face that ends in a whole plane can have very different values.", "The cut breaks 20.6 Hf–Fe (2.88 Å), 20.6 Ta–Fe (2.88 Å), 17.6 Fe–Fe (2.45 to 2.46 Å) and 5.9 Hf–Ta (3.00 Å) bonds per nm², for the two new faces together.", "The slab's two sides end in the same planes, but their atoms may lie differently, so its energy and stress are their means, and any pair of numbers has one for each.", "The slab is bare and stoichiometric. A learned potential (PET-OMat) chose its cut and starting positions, from which r²SCAN relaxed it, with its middle held. A reconstruction may have been missed, and no other thickness was tried.", "The values leave out spin–orbit coupling.", "The remaining notes are on the crystal's structure and ground state.", "r²SCAN puts the magnetic metals Cr, Fe and Co too low in energy beside many of their compounds, so one that has been made can seem unstable, most of all where that element is among its competing phases.", "r²SCAN can give a metal moments that are too large, or that the real one lacks, and can choose the wrong order."], "values": {"mean_surface_energy_J_per_m2": 2.83, "work_function_eV": [4.05, 4.22], "mean_tensile_surface_stress_averaged_over_directions_N_per_m": 2.0, "outer_atoms_move_out_from_slab_middle_A": [{"Fe": -0.08}, {"Fe": -0.09}], "moment_within_spheres_of_topmost_atoms_μB": [{"Fe": 2.93, "Hf": 0.48, "Ta": 0.79}, {"Fe": 2.88, "Hf": 0.42, "Ta": 0.77}], "their_moment_within_spheres_in_the_crystal_μB": [{"Fe": 2.39, "Hf": 0.43, "Ta": 0.68}, {"Fe": 2.39, "Hf": 0.43, "Ta": 0.68}]}, "structure": {"cell": {"a": 6.938}, "sites": [["Hf", "4a", 0, 0, 0], ["Ta", "4c", 0.25, 0.25, 0.25], ["Fe", "16e", 0.6248, 0.6248, 0.6248]], "relaxed_in": "r²SCAN", "starting_structure": "a calculated one from the Alexandria database", "slab": {"atoms": 60, "thickness_A": 12.3, "surface_cell": {"a": 4.91, "b": 13.88, "gamma": 90.0}}}, "ground_state": {"method": "r²SCAN", "program": "dft", "energy_above_hull_meV_per_atom": 12, "magnetic_order": "ferrimagnetic"}, "notes_on_the_results": {"notes": ["Another cut of this face gives 2.81 J/m², as the mean of its two sides.", "Another cut of this face gives 2.82 J/m²."]}, "run_times": {"this_property": ["The learned potential PET-OMat, first guess at the structure, which DFT may not use (6 atoms): 16 s on 4 vCPUs (Intel Xeon).", "The learned potential PET-OMat, screening and relaxations of candidate slabs, 3 runs (at most 96 atoms): from 30 s (1 face) to 2.0 min (7 faces) on 16 vCPUs (AMD EPYC), summing to 3.3 min.", "r²SCAN relaxation in a fixed cell, 6 runs (spin-polarised, cell with vacuum): from 21 s (18 atoms, 64 k-points, 5 steps) to 10 min (60 atoms, 24 k-points, 6 steps) on 16 vCPUs, summing to 24 min.", "r²SCAN single point, 8 runs (spin-polarised): from 30 s (18 atoms, 144 k-points, cell with vacuum) to 12 min (60 atoms, 48 k-points, cell with vacuum) on 16 vCPUs, summing to 28 min.", "r²SCAN single point, 3 runs (6 atoms, spin-polarised): from 7.7 min (2,448 k-points) to 11 min (2,592 k-points) on 4 vCPUs (Intel Xeon), summing to 27 min.", "Together these used 17 vCPU-hours.", "These runs were for 6 cuts of its faces together."]}}